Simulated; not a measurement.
{"formula": "CuNbO3F", "space_group": "P-1", "property": "refractive index and optical absorption", "method": {"name": "r²SCAN by independent particles, moved to HSE06's gap, without excitons, local fields, phonons or spin–orbit coupling", "program": "dft", "known_error": "We have no test on magnets, and in our tests on 54 other crystals with direct gaps over 1.2 eV, it missed the refractive index measured below the gap by 3% on average."}, "notes": ["The onsets share the error of HSE06's gap. In our tests on nine magnetic oxides of copper, HSE06's gap was always wider than the measured one, by 1.4 eV on average.", "The remaining notes are on the crystal's structure and ground state.", "r²SCAN can choose the wrong magnetic order, or give one to a crystal that really has none."], "caution": "Some of these results are doubtful; see the notes after them.", "values": {"refractive_index_at_long_wavelengths": 1.97, "electronic_permittivity": 3.88, "refractive_index_at_589_nm": 2.01, "refractive_index_at_589_nm_by_polarisation": {"at 38° from b": 1.88, "at 42° from a": 2.01, "at 5° from c": 2.15}, "birefringence_at_long_wavelengths": 0.247, "birefringence_at_589_nm": 0.27, "abbe_number": 31, "onset_of_direct_absorption_at_1_per_μm_eV": 4.2, "onset_above_band_gap_eV": 0.18, "onset_of_direct_absorption_at_10_per_μm_eV": 4.3, "direct_absorption_at_589_nm_per_μm": 0, "efficiency_of_an_ideal_solar_cell_0.5_μm_thick_by_direct_absorption_percent": 0.0}, "structure": {"cell": {"a": 3.779, "b": 6.622, "c": 6.593, "alpha": 66.78, "beta": 86.76, "gamma": 81.32}, "sites": [["Cu", "2i", 0.2133, 0.3551, 0.1914], ["Nb", "2i", 0.235, 0.164, 0.7798], ["O", "2i", 0.1759, 0.3954, 0.8879], ["O", "2i", 0.2212, 0.3078, 0.4893], ["O", "2i", 0.2517, 0.9179, 0.1457], ["F", "2i", 0.3332, 0.85, 0.7587]], "relaxed_in": "r²SCAN", "starting_structure": "a measured one from the Crystallography Open Database"}, "ground_state": {"method": "r²SCAN", "program": "dft", "energy_above_hull_meV_per_atom": 27, "magnetic_order": "antiferromagnetic"}, "notes_on_the_results": {"notes": ["Every transition is moved up by 2.39 eV, which makes the least direct gap 4.20 eV, as in HSE06. The band gap in HSE06 is 4.03 eV, and without phonons nothing is absorbed between the two.", "The transition across r²SCAN's least direct gap is weak: its Kane energy 2|p|²/m is 0.01 eV, as a mean over polarisations. No transition at that point up to 3.0 eV higher has a mean Kane energy of 1 eV.", "Some polarisation reaches 1 per μm at 4.20 eV, and at 4.31 eV all of them do, a spread of 0.11 eV.", "Up to 11 eV, the mean ε₂, smoothed, has peaks of 1.3 at 4.6 eV and 5.2 at 8.0 eV.", "The shift exceeds the gap that it corrects, so the strength of the absorption near the edge is uncertain. Where that absorption is strong, the index is uncertain too, even at long wavelengths. In a magnet one shift for all transitions is crude, and those within an ion's own shell, which colour many such crystals, are missing.", "The remaining notes are on the crystal's structure and ground state.", "Without a U, the gap in r²SCAN of a compound with moments on an open d shell can be several times too narrow."]}, "run_times": {"this_property": ["HSE06 single point with band energies (24 atoms, 24 k-points, bands at 3 k-points, spin-polarised): 8.9 min on 16 vCPUs (AMD EPYC).", "r²SCAN single point with independent-particle optics, 2 runs (24 atoms, 168 k-points, spin-polarised): 66 s (1 k-point for the optics, 54 empty bands) and 45 min (87 empty bands) on 16 vCPUs (AMD EPYC).", "Together these used 15 vCPU-hours."]}}